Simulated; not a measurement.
{"formula": "PdPtCu4", "space_group": "Cmcm", "property": "optical response and colour of a metal", "method": {"name": "r²SCAN", "program": "dft", "known_error": "In our tests on 21 metals, its reflectance near 633 nm missed the measured one by 4 percentage points in the median, but by 19 to 28 in copper, TiN and AuAl₂, and in an earlier test by 38 in VN."}, "notes": ["The spectrum is that of independent particles, without local fields or spin–orbit coupling. The free electrons' damping isn't calculated, but taken as 0.1 eV. The transitions between bands are smeared by 0.1 eV, and their lifetimes, which would smooth peaks and dips, are left out.", "A reflectance is a flat surface's at normal incidence, and the colour is that of its mirror reflection in daylight. They and ε are means over polarisations. The film is free-standing and has that mean ε, and the sunlight is AM1.5G. The sphere is far smaller than the wavelength, and a value for a range is a mean over photon energy.", "r²SCAN puts the filled d bands of Cu too high, so any transitions from them begin too low, in a true metal by some tenths of an eV.", "The lowest plasmon is taken as the first energy at which ε₁ rises through zero with an ε₂ under 2, or under 5 if that zero is sharp."], "values": {"unscreened_plasma_energy_of_free_electrons_eV": 5.45, "least_unscreened_plasma_energy_over_polarisations_eV": 5.19, "polarisation_of_plasmon_and_onset": "along a", "lowest_plasmon_eV": null, "interband_onset_eV": null, "reflectance_percent": {"450 nm": 56, "550 nm": 62, "633 nm": 64, "650 nm": 64}, "permittivity_at_633_nm": {"ε1": -9.4, "ε2": 20}, "interband_ε2": {"0.5 eV": 60, "0.75 eV": 49, "1 eV": 30, "1.25 eV": 27, "1.5 eV": 27, "2 eV": 19, "3 eV": 11, "5 eV": 5.4}, "plasmonic_quality_−ε1/ε2_at_633_nm": 0.48, "colour_CIELAB": {"L*": 83, "a*": 0, "b*": 5, "C*": 5}, "sunlight_absorbed_by_an_opaque_piece_percent": 33, "daylight_through_a_10_nm_film_percent": 25, "width_of_hyperbolic_range_eV": 0.0, "absorption_of_a_small_sphere_in_water_um2_per_um3": {"400 to 700 nm": 19, "700 to 1350 nm": 4.6}, "mean_interband_ε2_from_800_to_2500_nm": 36}, "structure": {"cell": {"a": 3.797, "b": 11.32, "c": 7.128}, "sites": [["Pd", "4c", 0, 0.162, 0.25], ["Pt", "4c", 0, 0.8389, 0.25], ["Cu", "4a", 0, 0, 0], ["Cu", "4c", 0, 0.4995, 0.25], ["Cu", "8f", 0, 0.3362, -0.0004]], "relaxed_in": "r²SCAN", "starting_structure": "a calculated one from the Alexandria database"}, "ground_state": {"method": "r²SCAN", "program": "dft", "energy_above_hull_meV_per_atom": 12, "magnetic_order": "none"}, "notes_on_the_results": {"notes": ["The free electrons' plasma energy is 5.45 eV (5.9 along a, 5.2 along b and 5.2 along c). The plasmon is given for light polarised along a, where the crystal conducts best. That polarisation's ε₁ first rises through zero at 7.80 eV, but with an ε₂ of 3.1 that is too damped to count as a plasmon. With such a loss a zero counts only if its width is under a fifth of its energy, and this one's width is more than that energy. That polarisation has no plasmon up to 24 eV.", "For light polarised along a, the ε₂ of the transitions between bands is already over 1 at 0.3 eV, the lowest energy that is looked at, so no onset is given.", "At 633 nm, depending on the polarisation, it reflects 63% along a, 65% along b and 65% along c, a contrast of 2 points.", "The absorption of a small sphere of it in water has no strong, clear peak between 0.5 and 5 eV, but rises to 77 μm² per μm³ by 5 eV. The sphere's plasmon needs ε₁ near −3.5 and a small ε₂.", "From 7.26 eV to 7.79 eV, ε₁ is negative for one polarisation and positive for another, and that is the widest of several such stretches. But to count as hyperbolic it has to be larger in size than ε₂ in both, and no such range is 0.05 eV wide. Within that stretch it comes nearest at 7.48 eV, where ε is −0.15 + 3.3i along a, −0.18 + 3.1i along b and 0.18 + 3.2i along c."]}, "run_times": {"this_property": ["r²SCAN single point with independent-particle optics (12 atoms, 400 k-points, 184 bands, k·p interpolation between the k-points): 6.7 min on 4 vCPUs (Intel Xeon)."]}}